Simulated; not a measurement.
{"formula": "LuFe4Cm3O12", "space_group": "Pm", "property": "relaxed structure and formation energy", "method": {"name": "r²SCAN+U (U = 2.5 eV on Fe)", "program": "dft", "known_error": "On oxides and halides with a U in our tests, it missed measured formation enthalpies by 0.03 eV per atom and volumes by 1% on average."}, "notes": ["DFT took every step of the relaxation. No distortion of lower symmetry was looked for, except any that an order of spins or orbitals brings, so the crystal may be unstable against one.", "The values with spin–orbit coupling rest on a further run, with no atom moved and the spins started along c. All the others leave it out. With Pa to Cm we haven't tested the coupling's effect on the formation energy against measurement, and it can differ much between functionals and between programs.", "The hull is built from a list of measured and predicted phases of these elements, in the same method. Most of those were relaxed by a learned potential and then loosely by DFT, which in a few left the potential's cell as it was.", "The energies of the metals with a U, and of O₂, F₂ and Cl₂, each have a shift that is fitted to measured formation enthalpies.", "The density takes Cm's mass number as 247.", "A label such as Fe1 counts that element's sites, in the structure's order.", "Our list of phases has no other structure of this formula, so none was compared.", "Nearly all the compounds of Cm from which the hull is built are copies of like elements' compounds, so a missing competing phase is likelier than usual.", "Curium has no stable isotope, so this crystal is radioactive.", "In our tests on oxides, the gap in r²SCAN with a U missed measured ones by 0.5 eV on average, and was about as often too wide as too narrow.", "With spin–orbit coupling a gap in r²SCAN+U is usually too narrow, so it needn't be nearer the real one than the gap without.", "r²SCAN+U can choose the wrong magnetic order, or give one to a crystal that really has none."], "structure": {"cell": {"a": 5.364, "b": 7.722, "c": 5.619, "beta": 90.13}, "sites": [["Lu", "1a", 0.0025, 0, -0.0044], ["Fe", "2c", 0.0245, 0.2471, 0.4291], ["Fe", "2c", 0.5214, 0.2461, 0.9282], ["Cm", "1a", 0.5378, 0, 0.4882], ["Cm", "1b", 0.038, 0.5, 0.8711], ["Cm", "1b", 0.5062, 0.5, 0.3663], ["O", "1a", 0.1199, 0, 0.382], ["O", "1a", 0.3998, 0, 0.8975], ["O", "1b", 0.6172, 0.5, 0.9528], ["O", "1b", 0.9271, 0.5, 0.4583], ["O", "2c", 0.2244, 0.3001, 0.1307], ["O", "2c", 0.328, 0.2981, 0.6261], ["O", "2c", 0.7287, 0.1943, 0.2203], ["O", "2c", 0.831, 0.1893, 0.7351]], "relaxed_in": "r²SCAN+U (U = 2.5 eV on Fe)", "before_relaxation": {"source": "a guess, made by putting other elements into another crystal's structure, with its cell estimated from like compounds, by learned potentials and a fit to DFT's volumes", "space_group": "Pm", "cell": {"a": 5.343, "b": 7.707, "c": 5.636, "beta": 90.02}, "sites": [["Lu", "1a", 0, 0, 0], ["Fe", "2c", 0.0244, 0.2476, 0.4291], ["Fe", "2c", 0.5214, 0.2467, 0.9301], ["Cm", "1a", 0.5395, 0, 0.4972], ["Cm", "1b", 0.0413, 0.5, 0.8638], ["Cm", "1b", 0.5045, 0.5, 0.3607], ["O", "1a", 0.1308, 0, 0.3781], ["O", "1a", 0.3925, 0, 0.8929], ["O", "1b", 0.6295, 0.5, 0.9614], ["O", "1b", 0.9173, 0.5, 0.4644], ["O", "2c", 0.2188, 0.3064, 0.1273], ["O", "2c", 0.3326, 0.3034, 0.6242], ["O", "2c", 0.7218, 0.1897, 0.2271], ["O", "2c", 0.8352, 0.1867, 0.7395]]}}, "values": {"formation_energy_eV_per_atom": -2.741, "energy_above_hull_meV_per_atom": 9, "band_gap_eV": 2.49, "gap_is_direct": true, "least_direct_gap_eV": 2.49, "density_g_per_cm3": 9.5, "volume_Å3_per_atom": 11.64, "magnetic_order": "ferrimagnetic", "kind_of_order_is_decided_in_this_method": true, "net_moment_μB_per_formula_unit": 7.0, "formation_energy_with_spin_orbit_eV_per_atom": -2.729, "band_gap_with_spin_orbit_eV": 2.0, "dimensions_of_bonding": 3, "is_polar": true, "nearest_neighbours_Å": {"Fe–O": 1.99, "Lu–O": 2.2, "Cm–O": 2.31}, "neighbours": {"Lu": "8 O at 2.20 to 2.71 Å [1 more O at 3.28 Å]", "Fe1 and Fe2": "6 O at 1.99 to 2.06 Å [FeO₆ octahedron, angles 86 to 93°]", "Cm1, Cm2 and Cm3": "8 O at 2.31 to 2.77 Å [1 more O at 3.14 to 3.18 Å]", "O1 and O2": "2 Fe at 1.99 to 2.02 Å, 1 Lu at 2.20 to 2.26 Å and 1 Cm at 2.32 to 2.42 Å", "O3 and O4": "2 Fe at 2.03 Å (149 to 150° apart) and 2 Cm at 2.31 to 2.40 Å", "O5": "2 Fe at 2.00 and 2.03 Å (148° apart), 2 Cm at 2.35 and 2.53 Å and 1 Lu at 2.71 Å", "O6": "2 Fe at 2.01 and 2.03 Å (147° apart) and 3 Cm (1 at 2.34, 1 at 2.60 and 1 at 2.68 Å)", "O7": "2 Fe at 2.01 and 2.02 Å (150° apart), 2 Cm at 2.36 and 2.77 Å and 1 Lu at 2.45 Å", "O8": "2 Fe at 2.03 and 2.06 Å, 1 Lu at 2.26 Å and 2 Cm at 2.55 and 2.75 Å"}, "shortest_distances_of_other_pairs_Å": {"Lu–Fe": 3.1, "Fe–Cm": 3.12, "Lu–Cm": 3.73, "Cm–Cm": 3.74, "Fe–Fe": 3.8}, "lowest_mixture_of_other_formulas": [{"formula": "Fe5Cm3O12", "space_group": "Ia-3d", "share_of_atoms": 0.5, "formation_energy_eV_per_atom": -2.473, "structure_is_by_analogy": true}, {"formula": "FeCmO3", "space_group": "Pnma", "share_of_atoms": 0.375, "formation_energy_eV_per_atom": -2.718, "structure_is_by_analogy": true}, {"formula": "Lu2O3", "space_group": "Ia-3", "share_of_atoms": 0.125, "formation_energy_eV_per_atom": -3.949, "structure_is_from": "the Materials Project"}], "energy_above_that_mixture_meV_per_atom": 9}, "notes_on_the_results": {"notes": ["Through its 8 O, Lu shares faces with 2 Fe, edges with 4 Fe and 4 Cm, and corners with 2 Fe and 6 Cm. Through its 6 O, Fe1 shares faces with 1 Lu and 1 Cm, edges with 4 Cm, and corners with 1 Lu, 6 Fe (Fe–O–Fe 144 to 150°) and 1 Cm. Through its 6 O, Fe2 shares faces with 2 Cm, edges with 2 Lu and 2 Cm, and corners with 6 Fe (Fe–O–Fe 141 to 150°) and 2 Cm. Through its 8 O, Cm1 shares faces with 2 Fe, edges with 2 Lu, 4 Fe and 2 Cm, and corners with 2 Lu, 2 Fe and 4 Cm. Through its 8 O, Cm2 shares faces with 2 Fe, edges with 2 Lu, 4 Fe and 2 Cm, and corners with 2 Fe and 6 Cm. Through its 8 O, Cm3 shares faces with 2 Fe, edges with 4 Fe and 4 Cm, and corners with 4 Lu, 2 Fe and 2 Cm.", "The formation energy is relative to hcp Lu (ferromagnetic in r²SCAN, unlike the real metal; the moments lower that metal by about 25 meV per Lu atom), Fe's fitted energy, antiferromagnetic distorted double hcp Cm and O₂'s fitted energy.", "The relaxed crystal is itself among the listed phases, one built by analogy with a form of Gd₃YFe₄O₁₂.", "Occupations of the d shells' natural orbitals, out of 1 for each spin, with U = 2.5 eV on Fe: Fe1, majority 1.00 × 3, 0.99 × 2 and minority 0.28, 0.27, 0.10 × 2, 0.09; Fe2, majority 1.00 × 3, 0.99 × 2 and minority 0.28, 0.27, 0.10, 0.09 × 2.", "The band gap is direct, at the zone-boundary point k = (0.5, 0.5, 0). Both edges of the gap belong to the majority spin. Here k is in the reciprocal axes of the conventional cell."]}, "run_times": {"relaxation_and_ground_state": ["r²SCAN+U single point, 49 runs (spin-polarised): from 47 s (20 atoms, 24 k-points, light settings) to 6.9 min (20 atoms, 36 k-points) on 4 vCPUs (Intel Xeon), summing to 1.7 h.", "r²SCAN+U single point, 19 runs (spin-polarised): from 24 s (40 atoms, 16 k-points, light settings) to 4.8 min (20 atoms, 168 k-points) on 16 vCPUs (Intel Xeon), summing to 23 min.", "r²SCAN+U relaxation, 4 runs (20 atoms, spin-polarised): from 2.4 min (36 k-points, 6 steps) to 56 min (180 k-points, 16 steps) on 16 vCPUs (Intel Xeon), summing to 66 min.", "r²SCAN+U search for the lowest filling of the orbitals (20 atoms, 12 k-points, spin-polarised, light settings): 4.8 min on 4 vCPUs (Intel Xeon).", "r²SCAN+U single point with band energies, 4 runs (20 atoms, spin-polarised): from 55 s (24 k-points, bands at 19 k-points) to 5.8 min (168 k-points, bands at 156 k-points) on 16 vCPUs (Intel Xeon), summing to 14 min.", "r²SCAN+U+SOC single point with band energies, 2 runs (20 atoms, 24 k-points): 5.0 min (bands at 19 k-points) and 77 min (with a search for the band edges over many further k-points) on 16 vCPUs (Intel Xeon).", "Together these used 57 vCPU-hours."]}}